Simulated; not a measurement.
{"formula": "Ba3Cr2O8", "space_group": "R-3m", "property": "the electronic and static permittivities, Born charges and optical vibrations at Γ", "method": {"name": "the dielectric response, starting from the crystal as relaxed in r²SCAN+D4", "program": "our DFT code", "run_in": "PBEsol+U", "as_run": ["Perturbation theory here doesn't take r²SCAN+D4 with spin, so the crystal was relaxed again in PBEsol+U, with a U of 2.8 eV on Cr. Its cell is then 1.8% smaller, and its gap on the k-mesh is 0.34 eV."], "in_general": "Perturbation theory gives the electronic permittivity and Born charges, without dispersion corrections. Where it can't take the ground state's functional, the crystal is relaxed in another. Harmonic vibrations give the ions' part. Against measurements, r²SCAN's electronic permittivity was typically 5% off (HSE06's 2%), at worst 31% high or 66% low, and the top frequency 3%. Across 120 crystals, r²SCAN's static permittivity was typically 4% off below 20, and 21% above. Our DFT code gives the electrons' response and force constants. A repeat uses VASP. Our own scripts take slopes where VASP gives only forces or Berry phases, impose symmetry and sum rules, find the modes, and apply Gonze and Lee's formulas.", "caveats": ["In our tests on other crystals, without a U, PBEsol's electronic permittivity was typically 10% above measurement, and more at narrow gaps."]}, "notes": ["Our DFT code calculated the response to a field and the vibrations at Γ by perturbation theory in PBEsol+U, for the relaxed crystal, in its magnetic order and averaged over that order's domains."], "caution": "Some of these results are doubtful; see the notes after them.", "values": {"electronic_permittivity": 4.99, "static_permittivity": null, "refractive_index": 2.234, "birefringence": 0.166, "lowest_optical_vibration_at_Γ_in_cm⁻¹": -28, "highest_vibration_at_Γ_without_the_longitudinal_shift_in_cm⁻¹": 839, "highest_vibration_at_Γ_with_the_longitudinal_shift_in_cm⁻¹": 895}, "structure": {"cell": {"a": 5.725, "c": 21.338}, "sites": [["Ba", "3a", 0, 0, 0], ["Ba", "6c", 0, 0, 0.2058], ["Cr", "6c", 0, 0, 0.4069], ["O", "6c", 0, 0, 0.3282], ["O", "18h", 0.1611, 0.8389, 0.5656]], "relaxed_in": "r²SCAN+D4", "starting_structure": "a measured one from the Crystallography Open Database"}, "notes_on_the_results": {"notes": ["Perturbation theory here doesn't take r²SCAN+D4 with spin, so the crystal was relaxed again in PBEsol+U, with a U of 2.8 eV on Cr. Its cell is then 1.8% smaller, and its gap on the k-mesh is 0.34 eV. In our tests on other crystals, without a U, PBEsol's electronic permittivity was typically 10% above measurement, and more at narrow gaps.", "Electronic permittivity ε∞, with the ions held: 5.24 in the plane of a and b and 4.50 along c, with a mean of 4.99. Well below the gap and above the vibrations, the mean gives a refractive index of 2.234, and the birefringence is 0.166, with the lower index for a field along c.", "Born charges in e, as means over directions: Ba1 +2.78 (principal values +2.34, +2.99 and +2.99), Ba2 +3.16 (principal values +2.91, +2.91 and +3.68), Cr +3.59, O1 −1.96 (principal values −3.46, −1.21 and −1.21), O2 −2.06 (principal values −3.44, −1.45 and −1.29).", "The static permittivity is too unsure to count as a result. A vibration at Γ is imaginary, at 28i cm⁻¹, so in PBEsol+U the crystal would distort, unless zero-point motion or heat holds it. The ions' response holds only at a minimum. Moving the atoms along the vibration at 28i cm⁻¹ would lower the space group to Cm or C2, or further, depending on how its components are combined. From the electrons and the real vibrations alone, the static permittivity would be 17.4 in the plane of a and b and 12.5 along c, with a mean of 15.8.", "Optical vibrations at Γ, without the longitudinal shift, run from 28i to 839 cm⁻¹, and number 36. The lowest one's kinetic energy is 54% Ba and 44% O, and the highest one's 93% O. With the field that a long polar wave brings, the highest frequency in any direction is 895 cm⁻¹, and that vibration's kinetic energy is 74% O and 25% Cr.", "By site, the lowest vibration's kinetic energy is 50% Ba1 and 41% O1."], "on_the_method": {"caveats": ["The static permittivity is too unsure to count as a result. A vibration at Γ is imaginary, at 28i cm⁻¹, so in PBEsol+U the crystal would distort, unless zero-point motion or heat holds it."]}}, "run_times": {"this_calculation": ["Our DFT code, PBEsol+U single point, 2 runs (26 atoms, 32 k-points, spin-polarised): 30 to 37 s each on 4 vCPUs (AMD EPYC).", "Our DFT code, PBEsol+U single point (26 atoms, 120 k-points, spin-polarised): 23 s on 16 vCPUs (AMD EPYC).", "Our DFT code, PBEsol+U search for the lowest filling of the orbitals (26 atoms, 9 k-points, spin-polarised, light settings): 1.8 min on 4 vCPUs (AMD EPYC).", "Our DFT code, PBEsol+U relaxation, 2 runs (26 atoms, spin-polarised): 84 s (120 k-points, 2 steps) and 2.5 min (50 k-points, 11 steps) on 16 vCPUs.", "Our DFT code, PBEsol+U single point with band energies, 2 runs (26 atoms, 120 k-points, spin-polarised): 24 s (bands at 20 k-points) and 1.7 min (bands at 102 k-points) on 16 vCPUs.", "Our DFT code, PBEsol+U DFPT Γ-point phonons, permittivity and Born charges with their ground state (26 atoms, 120 k-points, 320-point k-mesh for the field's response in a reduced basis, spin-polarised): 1.7 h on 32 vCPUs (AMD EPYC).", "Together these used 55 vCPU-hours."]}}